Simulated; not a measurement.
{"formula": "MnAu3", "space_group": "P6_3/mmc", "property": "relaxed structure and formation energy", "method": {"name": "r²SCAN", "program": "our DFT code", "known_error": "On magnetic metals in our tests, it missed measured formation enthalpies by 0.08 eV per atom and volumes by 2% on average. Its competing phases and elements may have used any of our builds. Put on one zero, their energies agreed within 0.13 meV per atom in nine of ten, but about one magnetic run in fifty ended in another state."}, "notes": ["A learned potential took the relaxation's first steps, and DFT finished it. No distortion of lower symmetry was looked for, except any that an order of spins or orbitals brings, so the crystal may be unstable against one.", "The values with spin–orbit coupling rest on a further run, with no atom moved and the spins started along c. All the others leave it out. In our tests on six compounds, our DFT code and VASP differed by 0.01 eV per atom on average in the coupling's effect on the formation energy.", "The hull is built from a list of measured and predicted phases of these elements, in the same method. Most of those were relaxed by a learned potential and then loosely by DFT, which in a few left the potential's cell as it was.", "In our tests the cohesive energies of 22 transition metals missed by 0.4 eV per atom on average, and a compound carries its elements' errors in proportion.", "The states at the Fermi level are averaged over about 0.1 eV.", "The formation energy is relative to antiferromagnetic δ-Mn (lower in r²SCAN than its usual form) and fcc Au.", "The relaxed crystal is itself among the listed phases, one from the Materials Project.", "r²SCAN can give a metal moments that are too large, or that the real one lacks, and can choose the wrong order."], "caution": "Some of these results are doubtful; see the notes after them.", "structure": {"cell": {"a": 5.756, "c": 4.749}, "sites": [["Mn", "2c", "1/3", "2/3", 0.25], ["Au", "6h", 0.8313, 0.6626, 0.25]], "relaxed_in": "r²SCAN", "before_relaxation": {"source": "a calculated one from the Materials Project", "space_group": "P6_3/mmc", "cell": {"a": 5.766, "c": 4.744}, "sites": [["Mn", "2c", "1/3", "2/3", 0.25], ["Au", "6h", 0.8313, 0.6626, 0.25]]}}, "values": {"formation_energy_eV_per_atom": -0.215, "energy_above_hull_meV_per_atom": 22, "cohesive_energy_eV_per_atom": 3.59, "band_gap_eV": 0.0, "states_at_fermi_level_per_eV_per_atom": 0.36, "unenhanced_sommerfeld_coefficient_mJ_per_K2_per_mol_of_atoms": 0.85, "density_g_per_cm3": 15.74, "volume_Å3_per_atom": 17.03, "magnetic_order": "antiferromagnetic", "kind_of_order_is_decided_in_this_method": true, "net_moment_μB_per_formula_unit": 0.0, "formation_energy_with_spin_orbit_eV_per_atom": -0.227, "band_gap_with_spin_orbit_eV": 0.0, "states_at_fermi_level_with_spin_orbit_per_eV_per_atom": 0.36, "dimensions_of_bonding": 3, "is_polar": false, "nearest_neighbours_Å": {"Au–Au": 2.84, "Mn–Au": 2.88}, "neighbours": {"Mn": "12 Au (6 at 2.88 and 6 at 2.89 Å) [anticuboctahedron]", "Au": "8 Au (2 at 2.84 and 6 at 2.91 Å) and 4 Mn (2 at 2.88 and 2 at 2.89 Å) [anticuboctahedron]"}, "lowest_mixture_of_other_formulas": [{"formula": "MnAu4", "space_group": "I4/m", "share_of_atoms": 0.625, "formation_energy_eV_per_atom": -0.199, "structure_is_from": "the Materials Project"}, {"formula": "MnAu2", "space_group": "I4/mmm", "share_of_atoms": 0.375, "formation_energy_eV_per_atom": -0.299, "structure_is_from": "the Materials Project"}], "energy_above_that_mixture_meV_per_atom": 22}, "notes_on_the_results": {"notes": ["Another structure of this formula, one from OQMD in space group Pmmn, lies 12 meV per atom below the crystal. That structure has a formation energy of −0.227 eV per atom and 17.0 Å³ per atom, and is listed with 8 atoms in its primitive cell. On its own mesh of k-points, that structure's gap is zero in r²SCAN.", "In its magnetic order, a distortion shifts atoms by up to 0.02 Å, which is averaged out in the structure that is given."]}, "run_times": {"relaxation_and_ground_state": ["Our DFT code, r²SCAN single point, 2 runs (8 atoms, spin-polarised): 6 s (80 k-points) and 42 s (891 k-points) on 4 vCPUs.", "Our DFT code, r²SCAN relaxation (8 atoms, 392 k-points, spin-polarised, 5 steps): 14 s on 16 vCPUs (AMD EPYC).", "Our DFT code, r²SCAN relaxation (8 atoms, 891 k-points, spin-polarised, 6 steps): 33 s on 4 vCPUs (Intel Xeon 6975P-C).", "Our DFT code, r²SCAN single point, 4 runs (spin-polarised, light settings): from 17 s (8 atoms, 288 k-points) to 37 s (16 atoms, 144 k-points) on 4 vCPUs (Intel Xeon), summing to 93 s.", "Our DFT code, r²SCAN single point, 8 runs (spin-polarised): from 12 s (16 atoms, 144 k-points, light settings) to 2.4 min (32 atoms, 396 k-points) on 16 vCPUs (Intel Xeon), summing to 7.4 min.", "Our DFT code, r²SCAN relaxation, 4 runs (spin-polarised): from 33 s (16 atoms, 144 k-points, 6 steps) to 4.0 min (32 atoms, 396 k-points, 4 steps) on 16 vCPUs (Intel Xeon), summing to 7.0 min.", "Our DFT code, r²SCAN relaxation (8 atoms, 1,584 k-points, spin-polarised, 5 steps): 65 s on 4 vCPUs (Intel Xeon 6975P-C).", "Our DFT code, r²SCAN single point with band energies (32 atoms, 396 k-points, bands at 102 k-points, spin-polarised): 9 s on one H100 GPU.", "Our DFT code, r²SCAN single point with density of states (32 atoms, 54 k-points, 432-point k-mesh for the density of states, spin-polarised): 6 s on one H100 GPU.", "Our DFT code, r²SCAN+SOC single point with density of states (32 atoms, 54 k-points, 432-point k-mesh for the density of states): 13 min on 16 vCPUs (Intel Xeon).", "Together these used 7.5 vCPU-hours and 15 s of an H100."]}}